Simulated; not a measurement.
{"material": "amorphous SiO₂/largely crystalline HfO₂ with an oxide layer of 50% Sr and 50% Zr, at 10.9×10¹⁴ cations/cm²", "family": "thinner and thicker dipole layers between amorphous silica and largely crystalline hafnia", "design": {"dopant": "Zr", "codopant": "Sr", "share": 50, "cations": 12}, "added_cations_1e14_per_cm2": {"Sr": 5.44, "Zr": 5.44}, "method": "Learned potentials made this structure. NEP89 quenched the two films, and PET-MAD relaxed them, and then, with every mass set to 25 u, melted the middle of the stack at 5000 K, held it at 3200 K for 4.5 ps, cooled it to 1400 K in 9 ps and then to 100 K, and relaxed it. r²SCAN at 500 eV (PAW, Γ point, dipole correction) then relaxed it for up to 12 steps, towards 0.12 eV/Å. Atoms tagged 0 stayed where the potentials put them, and those tagged 2 moved as one body. The undoped stacks' and crystalline oxides' values were calculated beforehand in the DFT code, with the same PAW files. A threshold shift is the vacuum step of a blank, which is the same stack with a layer of HfO₂, less this stack's. The blank's layer has as many cations as this one. What HSE06 adds to the blank is taken from a blank with eight. No cell was tested for whether bonds still join the silica to the hafnia.", "check_against_measurements": "At this dose the method failed its check. With La, Al and Y, mean shifts from the blank were 0.37 V off, where predicting no shift gives 0.29, though the three came out in the measured order. From the stack with no layer, which wasn't the check's zero, they were 0.20 V off. The measured values were interpolated or scaled from other doses, and the other elements and quantities are unchecked at this one. Measured with Sr alone, in other stacks: the most negative of five caps of unknown dose (Kirsch et al., Applied Physics Letters, 2008), whose shifts were 0.25 to 0.6 V in size (Sivasubramani et al., VLSI Symposium 2007). No measured shift was compared for Zr.", "limits": "There is no silicon channel, gate metal or fixed charge, and the layer was put at the interface by hand. The potentials have no explicit long-range electrostatics. PET-MAD's energies favour large dipoles more than r²SCAN's do, so it probably exaggerates differences between layers. The slab's free faces can set its gap. The melt's height is fixed by an assumed volume for each oxide, which the added thickness mostly repeats.", "note": "This is one small glass. Its step scatters from glass to glass by 0.6 to 1.2 V, depending on the layer, so only the mean of many is a prediction. A state's shares are as the DFT code divides it among the atoms, and another division would give other shares.", "zero_of_the_shifts": "The blank only adds HfO₂ to HfO₂, which should shift nothing, yet its vacuum step lies 0.41 ± 0.05 V from that of the stack with no layer, for an unknown cause. So the zero of these shifts is unsure by about that much, and those from the blank were mostly more negative than the measured ones.", "threshold_shift_of_all_cells_V": {"mean": -0.906, "standard_error": 0.074, "cells": 127, "mean_from_the_stack_with_no_layer": -0.501}, "r2SCAN": {"vacuum_step_hafnia_less_silica_eV": -0.782, "slab_gap_eV": 4.29, "highest_filled_state_shares": {"Si": 0.0, "O": 0.94, "Hf": 0.03, "Sr": 0.01, "Zr": 0.02}, "lowest_empty_state_shares": {"Si": 0.05, "O": 0.36, "Hf": 0.0, "Sr": 0.02, "Zr": 0.56}, "threshold_shift_V": -1.779, "largest_force_left_eV_per_angstrom": 0.106, "dopants": {"Sr": {"effective_coordination_number": 5.51, "oxygen_bond_angstrom": 2.546, "share_of_its_oxygens_on_Si": 0.67, "share_of_its_oxygens_on_Hf": 0.29}, "Zr": {"effective_coordination_number": 5.19, "oxygen_bond_angstrom": 2.074, "share_of_its_oxygens_on_Si": 0.44, "share_of_its_oxygens_on_Hf": 0.44}}, "Si_O_Si_bridges": 40, "oxygens_on_one_Si": 16, "O_O_bonds": 0}, "structure_from_the_learned_potentials": {"cell_angstrom": [10.5, 10.5, 30.0], "elements": "Si O O O O O Si Si Si O O Si O O O O Si O Si O O Si Si O O O Si O O Si O O Si Si O Si O Si O O Si Si Si O O O O O Si O O O O O O O O O Si O O O Si O Si O Si O O O Si O Hf Hf Hf O O O O O O O O O O O O Hf Hf Hf O O Hf Hf Hf O Hf Hf O Hf Hf O O O O O Hf O O O Hf Hf O Hf O O O Hf O Hf O O O O O O O O Hf O O O O O O Hf Hf Hf O Hf O O O O Sr O Sr Zr O O O O Zr O O Sr O Zr Sr O O O Zr Sr O Zr Zr O O O O O Sr O", "tags": "111000101110100101011000000101000111100011001001010100101011011010010101222211222112211111121122212121211122111121112212211112222212212122211122111111111111111111111111111111", "positions_angstrom": [[9.787, 4.218, 10.902], [8.962, 4.971, 9.68], [5.231, 0.574, 10.085], [1.648, 9.165, 5.451], [3.771, 7.743, 5.073], [7.476, 1.032, 5.714], [2.626, 3.057, 13.322], [8.667, 5.42, 8.127], [10.18, 9.854, 14.012], [10.337, 9.513, 12.363], [5.855, 4.528, 13.283], [5.131, 8.196, 5.86], [1.283, 8.123, 10.641], [7.151, 5.95, 8.007], [3.136, 3.356, 7.016], [7.326, 8.157, 12.046], [9.757, 3.975, 6.105], [8.889, 4.108, 12.263], [4.71, 3.02, 6.988], [3.159, 2.022, 10.058], [1.872, 4.332, 9.194], [0.182, 9.459, 6.067], [2.316, 7.725, 5.769], [6.136, 0.165, 7.736], [9.752, 8.157, 5.73], [8.655, 4.036, 7.293], [6.038, 0.501, 6.176], [2.608, 10.182, 11.255], [9.465, 2.635, 5.3], [2.045, 4.844, 10.756], [4.958, 1.707, 6.05], [1.26, 6.576, 5.35], [10.224, 6.617, 5.915], [2.833, 8.564, 11.007], [2.313, 4.186, 14.365], [4.738, 2.114, 9.957], [4.184, 2.475, 13.405], [5.891, 5.716, 7.018], [1.317, 1.88, 8.318], [0.708, 3.971, 6.822], [6.343, 10.231, 9.278], [6.47, 4.852, 14.833], [0.189, 0.71, 8.477], [9.818, 6.382, 7.486], [7.713, 10.462, 10.193], [0.458, 9.828, 7.643], [9.933, 0.17, 5.351], [5.388, 3.063, 11.116], [9.016, 1.282, 6.067], [2.284, 3.542, 11.78], [6.062, 6.858, 5.844], [0.222, 0.133, 10.024], [9.345, 1.273, 7.688], [4.539, 5.926, 7.91], [3.271, 5.76, 11.0], [2.402, 7.455, 7.379], [9.231, 8.379, 10.219], [9.585, 5.311, 5.177], [0.032, 9.115, 10.82], [5.998, 7.224, 17.5], [4.741, 8.423, 7.431], [3.68, 7.984, 9.684], [5.6, 2.986, 12.732], [5.104, 2.772, 8.533], [7.724, 8.852, 10.685], [5.697, 9.625, 5.354], [1.774, 3.389, 7.887], [0.518, 5.284, 11.229], [5.662, 4.224, 6.419], [7.247, 6.236, 14.696], [3.788, 7.325, 8.186], [6.449, 8.587, 9.592], [4.38, 4.604, 24.487], [7.88, 9.857, 24.505], [6.13, 1.94, 23.39], [7.88, 0.825, 23.113], [2.522, 7.426, 21.166], [9.26, 8.716, 14.713], [6.132, 8.563, 24.874], [4.381, 3.352, 22.902], [7.884, 8.606, 22.92], [4.816, 10.416, 19.994], [6.043, 4.845, 20.916], [6.128, 5.752, 24.92], [6.127, 0.506, 24.926], [4.168, 2.255, 19.047], [6.082, 2.263, 21.249], [2.567, 6.26, 19.34], [4.207, 8.814, 20.914], [4.384, 8.588, 17.398], [9.324, 1.707, 17.501], [4.38, 0.824, 23.105], [9.656, 5.842, 19.159], [0.988, 3.551, 20.734], [4.38, 9.859, 24.502], [0.88, 0.826, 23.106], [0.88, 4.606, 24.493], [7.693, 3.62, 20.814], [4.382, 8.604, 22.919], [6.138, 0.886, 18.817], [7.878, 4.604, 24.491], [4.379, 8.576, 15.418], [2.63, 0.509, 24.923], [5.882, 10.063, 17.395], [6.182, 7.787, 21.133], [2.739, 4.732, 20.878], [2.632, 7.194, 23.4], [9.626, 3.312, 24.866], [9.632, 2.184, 21.23], [2.689, 2.189, 21.246], [4.389, 3.528, 20.768], [0.755, 8.758, 20.725], [9.633, 8.565, 24.876], [8.083, 8.691, 20.796], [0.7, 7.376, 19.15], [7.737, 10.254, 19.515], [7.881, 6.08, 23.107], [9.629, 1.943, 23.394], [2.867, 7.051, 17.407], [9.632, 7.196, 23.401], [2.632, 5.753, 24.92], [2.542, 3.552, 16.911], [2.462, 9.945, 20.921], [8.131, 7.323, 19.273], [7.809, 2.283, 19.316], [2.631, 3.313, 24.858], [0.875, 3.352, 22.908], [9.631, 0.508, 24.927], [2.63, 1.942, 23.389], [7.88, 3.353, 22.905], [4.426, 4.968, 18.887], [9.63, 5.753, 24.92], [0.882, 6.077, 23.106], [4.338, 7.569, 19.391], [0.88, 8.603, 22.919], [9.589, 0.976, 19.553], [0.88, 9.859, 24.501], [6.131, 7.195, 23.399], [6.129, 3.311, 24.86], [2.553, 0.785, 19.421], [7.642, 4.804, 18.917], [6.157, 2.488, 17.371], [4.381, 6.078, 23.102], [2.63, 8.565, 24.873], [9.501, 6.428, 13.697], [0.623, 10.11, 19.07], [3.275, 6.448, 14.861], [4.41, 3.648, 17.383], [10.111, 3.603, 14.814], [0.856, 6.256, 15.473], [9.662, 9.975, 21.088], [9.626, 4.784, 17.36], [6.217, 6.403, 19.281], [1.054, 4.889, 19.079], [9.586, 4.646, 20.732], [5.41, 6.656, 11.361], [0.952, 2.097, 19.347], [8.158, 3.234, 17.397], [0.967, 8.712, 16.949], [9.672, 7.423, 21.296], [1.139, 9.762, 14.694], [10.432, 2.742, 10.657], [8.721, 2.646, 13.758], [6.985, 8.506, 15.542], [5.169, 4.809, 15.811], [1.605, 1.535, 11.121], [0.834, 4.429, 16.117], [3.582, 8.094, 12.358], [6.822, 2.059, 13.145], [9.431, 0.82, 13.979], [1.808, 1.646, 13.161], [7.518, 3.639, 15.274], [3.314, 10.155, 13.79], [3.011, 10.046, 17.877]]}, "structure_after_r2SCAN": {"cell_angstrom": [10.5, 10.5, 30.0], "elements": "Si O O O O O Si Si Si O O Si O O O O Si O Si O O Si Si O O O Si O O Si O O Si Si O Si O Si O O Si Si Si O O O O O Si O O O O O O O O O Si O O O Si O Si O Si O O O Si O Hf Hf Hf O O O O O O O O O O O O Hf Hf Hf O O Hf Hf Hf O Hf Hf O Hf Hf O O O O O Hf O O O Hf Hf O Hf O O O Hf O Hf O O O O O O O O Hf O O O O O O Hf Hf Hf O Hf O O O O Sr O Sr Zr O O O O Zr O O Sr O Zr Sr O O O Zr Sr O Zr Zr O O O O O Sr O", "tags": "111000101110100101011000000101000111100011001001010100101011011010010101222211222112211111121122212121211122111121112212211112222212212122211122111111111111111111111111111111", "positions_angstrom": [[9.819, 4.329, 10.877], [8.956, 5.034, 9.676], [5.193, 0.531, 10.073], [1.648, 9.165, 5.451], [3.771, 7.743, 5.073], [7.476, 1.032, 5.714], [2.562, 3.263, 13.238], [8.667, 5.42, 8.127], [10.111, 10.006, 13.75], [10.167, 9.291, 12.22], [5.785, 4.695, 12.985], [5.131, 8.196, 5.86], [1.304, 8.162, 10.499], [7.151, 5.95, 8.007], [3.136, 3.356, 7.016], [7.495, 8.111, 11.884], [9.757, 3.975, 6.105], [8.92, 4.302, 12.238], [4.71, 3.02, 6.988], [3.128, 2.004, 9.976], [1.865, 4.379, 9.138], [0.182, 9.459, 6.067], [2.316, 7.725, 5.769], [6.136, 0.165, 7.736], [9.752, 8.157, 5.73], [8.655, 4.036, 7.293], [6.038, 0.501, 6.176], [2.522, 10.255, 11.217], [9.465, 2.635, 5.3], [2.075, 4.943, 10.664], [4.958, 1.707, 6.05], [1.26, 6.576, 5.35], [10.224, 6.617, 5.915], [2.817, 8.652, 10.934], [2.099, 4.464, 14.126], [4.705, 2.075, 9.924], [4.121, 2.698, 13.427], [5.891, 5.716, 7.018], [1.317, 1.88, 8.318], [0.708, 3.971, 6.822], [6.323, 10.222, 9.263], [6.299, 5.198, 14.514], [0.189, 0.71, 8.477], [9.818, 6.382, 7.486], [7.712, 10.462, 10.135], [0.458, 9.828, 7.643], [9.933, 0.17, 5.351], [5.348, 2.997, 11.08], [9.016, 1.282, 6.067], [2.365, 3.634, 11.638], [6.062, 6.858, 5.844], [0.184, 0.173, 10.021], [9.345, 1.273, 7.688], [4.539, 5.926, 7.91], [3.292, 5.882, 10.842], [2.402, 7.455, 7.379], [9.267, 8.4, 9.932], [9.585, 5.311, 5.177], [0.022, 9.096, 10.671], [5.766, 7.534, 17.138], [4.741, 8.423, 7.431], [3.702, 8.1, 9.635], [5.542, 3.094, 12.683], [5.104, 2.772, 8.533], [7.796, 8.831, 10.516], [5.697, 9.625, 5.354], [1.774, 3.389, 7.887], [0.561, 5.383, 11.153], [5.662, 4.224, 6.419], [6.948, 6.629, 14.281], [3.788, 7.325, 8.186], [6.456, 8.579, 9.522], [4.12, 4.952, 24.033], [7.62, 10.204, 24.051], [5.87, 2.287, 22.936], [7.62, 1.172, 22.659], [2.264, 7.763, 20.734], [9.167, 9.052, 14.658], [5.872, 8.91, 24.42], [4.121, 3.699, 22.448], [7.624, 8.954, 22.466], [4.564, 10.704, 19.522], [5.775, 5.173, 20.536], [5.868, 6.099, 24.466], [5.867, 0.853, 24.472], [3.976, 2.554, 18.629], [5.825, 2.59, 20.786], [2.318, 6.574, 18.905], [3.94, 9.14, 20.475], [4.151, 8.895, 17.041], [8.982, 1.89, 17.084], [4.12, 1.171, 22.651], [9.394, 6.201, 18.746], [0.729, 3.851, 20.26], [4.119, 10.206, 24.048], [0.62, 1.173, 22.652], [0.62, 4.953, 24.038], [7.442, 3.96, 20.382], [4.122, 8.951, 22.464], [5.899, 1.231, 18.401], [7.618, 4.952, 24.036], [4.271, 8.802, 15.094], [2.37, 0.856, 24.469], [5.628, 10.405, 16.986], [5.928, 8.105, 20.689], [2.442, 5.059, 20.406], [2.372, 7.542, 22.945], [9.366, 3.66, 24.411], [9.396, 2.517, 20.782], [2.428, 2.523, 20.779], [4.134, 3.859, 20.326], [0.506, 9.092, 20.294], [9.373, 8.912, 24.422], [7.824, 9.019, 20.354], [0.464, 7.665, 18.75], [7.473, 10.576, 19.096], [7.62, 6.427, 22.653], [9.369, 2.29, 22.94], [2.621, 7.357, 16.98], [9.371, 7.543, 22.946], [2.372, 6.1, 24.466], [2.376, 3.722, 16.581], [2.211, 10.281, 20.456], [7.887, 7.663, 18.824], [7.584, 2.612, 18.915], [2.371, 3.66, 24.404], [0.615, 3.7, 22.454], [9.371, 0.855, 24.473], [2.37, 2.289, 22.934], [7.619, 3.7, 22.451], [4.197, 5.27, 18.482], [9.37, 6.1, 24.466], [0.622, 6.425, 22.652], [4.067, 7.858, 18.98], [0.62, 8.95, 22.464], [9.326, 1.266, 19.125], [0.62, 10.207, 24.047], [5.871, 7.542, 22.944], [5.869, 3.658, 24.405], [2.308, 1.108, 18.949], [7.371, 5.131, 18.543], [5.956, 2.797, 16.936], [4.121, 6.425, 22.647], [2.37, 8.912, 24.418], [9.261, 6.823, 13.428], [0.367, 10.409, 18.64], [2.983, 6.784, 14.485], [4.232, 3.948, 16.97], [9.967, 3.504, 14.935], [0.58, 6.465, 15.156], [9.404, 10.298, 20.659], [9.314, 5.141, 16.992], [5.963, 6.706, 18.904], [0.837, 5.175, 18.465], [9.385, 4.969, 20.272], [5.424, 6.772, 11.404], [0.688, 2.41, 18.869], [7.959, 3.535, 17.0], [0.67, 8.972, 16.571], [9.41, 7.749, 20.842], [1.098, 9.9, 14.343], [10.407, 2.837, 10.637], [8.691, 2.808, 13.63], [6.837, 8.841, 15.362], [4.961, 5.143, 15.429], [1.568, 1.635, 11.079], [0.659, 4.709, 15.996], [3.545, 8.189, 12.292], [6.747, 2.184, 13.178], [9.477, 0.983, 13.463], [1.762, 1.841, 13.087], [7.409, 4.082, 14.975], [3.303, 10.412, 13.666], [2.752, 10.362, 17.421]]}, "run_times": ["melt and quench of 2 cells with the learned potential PET-MAD, 64 runs (174 atoms): 2,868 to 5,263 s each on 4 vCPUs (AMD EPYC, Intel Xeon).", "r²SCAN relaxation, 127 runs (174 atoms): 126 to 1,047 s each on 16 vCPUs (AMD EPYC, Intel Xeon).", "HSE06 single point, 4 runs (174 atoms): 421 to 773 s each on 16 vCPUs (AMD EPYC)."]}